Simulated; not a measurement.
{"formula": "SrPS4", "space_group": "P-1", "property": "dielectric response", "method": {"name": "r²SCAN perturbation theory for the field, and r²SCAN+rVV10 finite displacements for the vibrations, at 0 K", "program": "dft", "known_error": "In our tests against measurements, in r²SCAN, electronic permittivities of main-group and closed-shell compounds were typically 4% too high (65 crystals), and static ones under 20 were 4% off (85, mostly measured at room temperature)."}, "notes": ["The indices and the reflectance, at normal incidence, hold well below the gap and above the vibrations, and the polarisability is by Clausius and Mossotti's relation. A single permittivity is a mean over directions, and the single index and the reflectance follow from the mean electronic permittivity. The principal indices are listed lowest first, and the birefringence is their spread.", "Tensors have x along a and y in the plane of a and b, and a Born tensor is that of the atom at its site's listed position, with a row for each direction of the field. An element's sites are numbered in the structure's order.", "The listed frequencies are harmonic, at Γ and transverse, with each degenerate set given once. Stability away from Γ wasn't calculated.", "The remaining notes are on the crystal's structure and ground state.", "The gap in r²SCAN+rVV10 is typically 20 to 30% too narrow, by our tests."], "values": {"static_permittivity": 8.03, "electronic_permittivity": 4.56, "ionic_permittivity": 3.48, "refractive_index": 2.13, "principal_refractive_indices": [2.061, 2.087, 2.252], "birefringence": 0.191, "reflectance_below_the_gap": 0.131, "electronic_polarisability_Å3_per_formula_unit": 19.3, "static_permittivity_tensor": [[7.62, -0.44, 0.52], [-0.44, 7.58, -0.44], [0.52, -0.44, 8.9]], "electronic_permittivity_tensor": [[4.34, -0.12, 0.07], [-0.12, 4.56, -0.37], [0.07, -0.37, 4.77]], "born_charges_e": [{"site": "Sr", "mean": 2.47, "tensor": [[2.05, -0.39, 0.02], [-0.34, 2.56, 0.19], [0.27, 0.13, 2.81]]}, {"site": "P", "mean": 2.69, "tensor": [[2.47, -0.14, -0.27], [-0.62, 2.82, -0.05], [0.18, 0.22, 2.79]]}, {"site": "S1", "mean": -1.49, "tensor": [[-1.54, 0.58, 0.65], [0.5, -1.35, -0.22], [0.28, -0.13, -1.59]]}, {"site": "S2", "mean": -1.47, "tensor": [[-1.25, -0.37, -0.28], [-0.09, -1.67, -0.29], [-0.28, -0.41, -1.49]]}, {"site": "S3", "mean": -1.57, "tensor": [[-0.97, -0.04, 0.09], [0.04, -1.85, 0.64], [-0.04, 0.52, -1.89]]}, {"site": "S4", "mean": -0.63, "tensor": [[-0.76, 0.36, -0.2], [0.5, -0.51, -0.27], [-0.42, -0.33, -0.62]]}], "infrared_active_frequencies_cm-1": [64, 85, 104, 127, 139, 151, 188, 207, 241, 260, 267, 397, 460, 583, 610], "permittivity_that_each_adds": [0.48, 0.43, 0.62, 0.38, 0.25, 0.42, 0.14, 0.02, 0.05, 0.1, 0.09, 0.05, 0.16, 0.14, 0.12], "other_optical_frequencies_cm-1": [47, 77, 92, 109, 125, 143, 149, 161, 202, 226, 244, 272, 294, 396, 437, 511, 596, 621], "highest_polar_longitudinal_frequency_cm-1": 637}, "structure": {"cell": {"a": 6.188, "b": 6.975, "c": 7.587, "alpha": 81.8, "beta": 86.6, "gamma": 66.59}, "sites": [["Sr", "2i", 0.1704, 0.236, 0.2793], ["P", "2i", 0.2091, 0.2168, 0.7544], ["S", "2i", 0.0828, 0.6813, 0.0974], ["S", "2i", 0.2561, 0.9545, 0.6453], ["S", "2i", 0.2805, 0.4379, 0.5899], ["S", "2i", 0.4898, 0.8658, 0.078]], "relaxed_in": "r²SCAN+rVV10", "starting_structure": "a calculated one from the Alexandria database"}, "ground_state": {"method": "r²SCAN+rVV10", "program": "dft", "energy_above_hull_meV_per_atom": 61, "magnetic_order": "none"}, "notes_on_the_results": {"notes": ["Of the 3.48 that the ions add to the mean permittivity, 0.62 comes from the vibration at 104 cm⁻¹ (kinetic energy 63% S and 33% Sr), 0.48 from that at 64 cm⁻¹ (59% S and 36% Sr) and 0.43 from that at 85 cm⁻¹ (81% S and 16% Sr). The polar vibrations' mean frequency, weighted by what each adds and taken over inverse squares, is 107 cm⁻¹.", "The lowest optical vibration's kinetic energy is 85% Sr and 14% S, and the highest one's 64% P and 36% S.", "The structure's symmetry forbids piezoelectricity."]}, "run_times": {"this_property": ["r²SCAN+rVV10 finite-difference Γ-point phonons with their ground state (12 atoms, 60 k-points): 85 s on 16 vCPUs (AMD EPYC).", "r²SCAN DFPT permittivity and Born charges with their ground state (12 atoms, 60 k-points, further k-points of its own for the field's response): 22 s on 16 vCPUs (AMD EPYC).", "Together these used 29 vCPU-minutes."]}}